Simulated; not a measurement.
{"formula": "LiH2C5O4", "space_group": "P-1", "property": "Seebeck coefficient against doping and temperature", "of": {"carriers": "electrons"}, "method": {"name": "Boltzmann equation at a constant relaxation time, on HSE06's bands with spin–orbit coupling, as our own script fitted them to its levels and r²SCAN's", "program": "The DFT code and BoltzTraP2 26.3.1", "known_error": "In our only tests with gaps over 1 eV in r²SCAN, on three oxides and TiCoSb, whose gaps reach 2.2 eV, it fell short of all 14 measured coefficients, typically by a third."}, "notes": ["BoltzTraP2 interpolated the bands from 107 k-points that symmetry leaves distinct, and misses further points near the edges by about 2 meV.", "Each mass is that of one parabolic band with as many electrons and the same conductivity or Seebeck coefficient.", "The values without an axis are for grains of all orientations side by side. In so low a symmetry the axes are the conductivity's principal ones, which are found anew at each doping and temperature.", "While one sign of carrier conducts, the coefficient depends on how the relaxation time changes with energy, and not on its length. The second set of values has scattering in proportion to the density of states, which in doped crystals missed measurements by more, nearly always falling short, and sometimes had the wrong sign.", "The highest power factor is sought among the dopings of 10¹⁷ to 10²¹ per cm³ that give the coefficient the carriers' own sign, and leave the Fermi level within 0.5 eV of the gap.", "Doping only moves the Fermi level in the static crystal's bands, which is crude at 10²¹ per cm³. Phonon drag and polarons are left out, and whether the crystal can be so doped or so heated isn't calculated.", "The remaining notes are on the crystal's structure and ground state.", "The gap in r²SCAN is typically 20 to 30% too narrow, by our tests."], "caution": "Some of these results are doubtful; see the notes after them.", "structure": {"cell": {"a": 5.067, "b": 7.146, "c": 7.271, "alpha": 83.01, "beta": 75.9, "gamma": 81.79}, "sites": [["Li", "2i", 0.2494, 0.0308, 0.387], ["H", "2i", 0.1775, 0.1654, 0.0439], ["H", "2i", 0.3523, 0.4382, 0.3339], ["C", "2i", 0.0985, 0.3135, 0.0262], ["C", "2i", 0.1472, 0.6208, 0.8538], ["C", "2i", 0.2501, 0.4278, 0.8815], ["C", "2i", 0.2762, 0.7684, 0.7056], ["C", "2i", 0.4934, 0.6768, 0.2317], ["O", "2i", 0.1217, 0.8976, 0.6405], ["O", "2i", 0.2997, 0.5827, 0.3378], ["O", "2i", 0.4643, 0.2412, 0.3427], ["O", "2i", 0.467, 0.8507, 0.2205]], "relaxed_in": "r²SCAN", "starting_structure": "a measured one from the Crystallography Open Database"}, "values": {"net_doping_per_cm3": [1e+18, 1e+19, 1e+20, 1e+21], "seebeck_coefficient_microvolt_per_K": {"300 K": [-720, -522, -324, -127], "600 K": [-753, -555, -356, -149], "900 K": [-762, -563, -364, -156]}, "seebeck_coefficient_with_scattering_by_density_of_states_microvolt_per_K": {"300 K": [-657, -459, -264, -84], "600 K": [-724, -526, -327, -125], "900 K": [-744, -546, -347, -141]}, "seebeck_coefficient_by_axis_microvolt_per_K": {"best conducting": {"300 K": [-717, -519, -321, -124], "600 K": [-751, -552, -353, -147], "900 K": [-760, -562, -362, -154]}, "second": {"300 K": [-727, -528, -330, -130], "600 K": [-755, -557, -358, -151], "900 K": [-763, -564, -365, -157]}, "third": {"300 K": [-712, -514, -318, -136], "600 K": [-760, -561, -362, -159], "900 K": [-768, -570, -371, -164]}}, "conductivity_over_relaxation_time_1e18_per_ohm_m_s": {"300 K": [0.0039, 0.039, 0.38, 3.2], "600 K": [0.0021, 0.021, 0.21, 1.8], "900 K": [0.0014, 0.014, 0.14, 1.2]}, "conductivity_over_relaxation_time_by_axis_1e18_per_ohm_m_s": {"best conducting": {"300 K": [0.0066, 0.066, 0.65, 5.3], "600 K": [0.0035, 0.035, 0.34, 2.9], "900 K": [0.0023, 0.023, 0.23, 1.9]}, "second": {"300 K": [0.0043, 0.043, 0.42, 3.6], "600 K": [0.0024, 0.024, 0.24, 2.0], "900 K": [0.0016, 0.016, 0.16, 1.4]}, "third": {"300 K": [0.00084, 0.0084, 0.081, 0.64], "600 K": [0.00046, 0.0046, 0.046, 0.39], "900 K": [0.00032, 0.0032, 0.031, 0.27]}}, "fermi_level_above_the_conduction_band_bottom_eV": {"300 K": [-0.16, -0.1, -0.04, 0.03], "600 K": [-0.38, -0.26, -0.14, -0.01], "900 K": [-0.61, -0.43, -0.25, -0.06]}, "conductivity_mass_in_electron_masses": {"300 K": [7.2, 7.2, 7.3, 8.9], "600 K": [13, 13, 13, 16], "900 K": [20, 20, 20, 24]}, "seebeck_mass_in_electron_masses": {"300 K": [5.8, 5.8, 5.7, 4.9], "600 K": [3.7, 3.7, 3.7, 3.0], "900 K": [2.7, 2.7, 2.6, 2.2]}, "highest_power_factor_over_relaxation_time_1e10_W_per_m_K2_s": {"300 K": 6.2, "600 K": 4.5, "900 K": 3.2}, "doping_at_that_power_factor_per_cm3": {"300 K": 5e+20, "600 K": 6e+20, "900 K": 6e+20}, "seebeck_coefficient_at_that_power_factor_microvolt_per_K": {"300 K": -190, "600 K": -203, "900 K": -204}, "gap_of_these_bands_eV": 4.24}, "ground_state": {"method": "r²SCAN", "program": "dft", "energy_above_hull_meV_per_atom": 135, "magnetic_order": "none"}, "notes_on_the_results": {"notes": ["The electrons are so heavy that they may hop rather than move in bands, which the calculation assumes.", "The bands are r²SCAN's, corrected by a fit to HSE06's own levels at 70 k-points. Near the edges the fit misses a point that is left out of it by about 22 meV, on average.", "The bands have a gap of 4.24 eV, against a gap of 3.34 eV in r²SCAN with spin–orbit coupling.", "Within 0.3 eV of their bottom, the conduction bands have minima at the zone-boundary point k = (0.5, 0, 0) (one valley). Here k is in the reciprocal axes of the conventional cell. Near the valence band's top the fit misses one of HSE06's own levels by 84 meV. Valleys with a barrier of under 15 meV between them count as one."]}, "run_times": {"this_property": ["r²SCAN+SOC single point with band energies, 4 runs (24 atoms, 40 k-points): from 9 s (bands at 29 k-points) to 56 s (bands at 86 k-points) on 16 vCPUs, summing to 2.0 min.", "Gaussian-process model of a hybrid's correction to the bands, 5 runs: 1 to 4 s each on 4 vCPUs (Intel Xeon), summing to 11 s.", "HSE06+SOC single point with band energies, 4 runs (24 atoms, 18 k-points, light settings): from 33 s (bands at 14 k-points) to 49 s (bands at 18 k-points) on 16 vCPUs (AMD EPYC), summing to 2.6 min.", "BoltzTraP2, band interpolation and Boltzmann transport (24 atoms, 10 bands, 107 irreducible k-points): 7 s on 4 vCPUs (Intel Xeon).", "BoltzTraP2, band interpolation and search for valleys (24 atoms, 10 bands, 107 irreducible k-points): 2 s on 4 vCPUs (Intel Xeon).", "Together these used 75 vCPU-minutes."]}}